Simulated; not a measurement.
{"formula": "YPdPtSi2", "space_group": "P4/nmm", "property": "surface energy and work function", "of": {"face": "(0 0 1)", "terminations": ["Pt, with 2 Si at 1.22 Å beneath it as cut", "Y, with Si at 1.18 Å beneath it as cut"]}, "method": {"name": "r²SCAN on a slab", "program": "dft", "known_error": "In our r²SCAN tests, work functions were 0.2 eV too low on average and up to 0.7 (37 faces of 16 crystals), and five elements' mean surface energies within 21% of measurement; compounds' are untested."}, "notes": ["The surface stress is rough: in our test on one face of a metal, it went from 0.8 to 1.9 N/m with the mesh and the thickness.", "The cut breaks 23.0 Y–Pt (3.19 Å), 23.0 Y–Si (3.21 Å) and 5.8 Pt–Si (2.39 Å) bonds per nm², for the two new faces together.", "The slab's two sides differ, so its energy and stress are their means, and any pair of numbers is in the order of the terminations.", "The slab is bare and stoichiometric. A learned potential (PET-OMat) chose its cut and starting positions, from which r²SCAN relaxed it, with its middle held. A reconstruction may have been missed, and no other thickness was tried.", "The values leave out spin–orbit coupling."], "structure": {"origin_choice": 2, "cell": {"a": 4.169, "c": 9.868}, "sites": [["Y", "2c", 0.25, 0.25, 0.2525], ["Pd", "2a", 0.75, 0.25, 0], ["Pt", "2c", 0.25, 0.25, 0.6239], ["Si", "2b", 0.75, 0.25, 0.5], ["Si", "2c", 0.25, 0.25, 0.8666]], "relaxed_in": "r²SCAN", "starting_structure": "a guess, made by putting other elements into another crystal's structure, and relaxing or resizing it with learned potentials", "slab": {"atoms": 20, "thickness_A": 19.7, "surface_cell": {"a": 4.17, "b": 4.17, "gamma": 90.0}}}, "values": {"mean_surface_energy_J_per_m2": 1.89, "work_function_eV": [4.87, 2.65], "mean_tensile_surface_stress_averaged_over_directions_N_per_m": 1.3, "outer_atoms_move_out_from_slab_middle_A": [{"Pt": -0.05}, {"Y": -0.36}]}, "ground_state": {"method": "r²SCAN", "program": "dft", "energy_above_hull_meV_per_atom": 0, "magnetic_order": "none"}, "notes_on_the_results": {"notes": ["Another cut of this face gives 1.75 J/m², as the mean of its two sides."]}, "run_times": {"this_property": ["The learned potential PET-OMat, first guess at the structure, which DFT may not use (10 atoms): 10 s on 4 vCPUs (AMD EPYC).", "The learned potential PET-OMat, screening and relaxations of candidate slabs, 3 runs (at most 112 atoms): from 23 s (1 face) to 3.7 min (13 faces) on 16 vCPUs, summing to 4.6 min.", "r²SCAN relaxation in a fixed cell, 4 runs (cell with vacuum): from 17 s (20 atoms, 81 k-points, 4 steps) to 73 s (50 atoms, 28 k-points, 6 steps) on 16 vCPUs, summing to 2.5 min.", "r²SCAN single point, 7 runs: from 7 s (10 atoms, 1,183 k-points) to 54 s (50 atoms, 50 k-points, cell with vacuum) on 16 vCPUs (AMD EPYC), summing to 2.7 min.", "Together these used 2.6 vCPU-hours.", "These runs were for 4 cuts of its faces together."]}}